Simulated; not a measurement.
{"formula": "Ti3VGa2", "space_group": "Cmmm", "property": "magnetic ground state among collinear orders", "method": {"name": "r²SCAN", "program": "dft", "known_error": "On metals of V to Ni other than oxides and halides in our tests, it told rightly whether a magnet has a net moment or is an antiferromagnet in 82 of 96, made strong magnets' net moments 14% too large on average, and gave moments to 13 of 22 that have no magnetic order. Its competing phases and elements may have used any of our builds. Put on one zero, their energies agreed within 0.13 meV per atom in nine of ten, but about one magnetic run in fifty ended in another state."}, "notes": ["The moments are spins alone, and a site's is that within a sphere whose radius is about 0.4 of its atom's shortest bond.", "A label such as Ti1 counts that element's sites, in the structure's order.", "Moments that are too large can reverse the polarisation's sign, as they do in iron.", "In our tests r²SCAN made most magnetic metals' net moments too large, a few by over half. A weak moment can be several times too large, and even a large one may not be real."], "caution": "Some of these results are doubtful; see the notes after them.", "structure": {"cell": {"a": 4.175, "b": 12.844, "c": 3.493}, "sites": [["Ti", "2a", 0, 0, 0], ["Ti", "4i", 0, 0.3303, 0], ["V", "2c", 0.5, 0, 0.5], ["Ga", "4j", 0, 0.1561, 0.5]], "relaxed_in": "r²SCAN", "starting_structure": "a calculated one from the Alexandria database"}, "values": {"magnetic_order": "ferromagnetic", "kind_of_order_is_decided_in_this_method": true, "net_moment_μB_per_formula_unit": 0.63, "magnetisation_T": 0.079, "site_moments_μB": {"Ti1": -0.12, "Ti2": -0.4, "V": 1.55}, "spin_polarisation_at_fermi_level_percent": -40, "list_of_orders": [{"order": "parallel spins", "energy_meV_per_magnetic_atom": 0}, {"order": "spins opposed in all of the Ti2–V pairs at 2.79 Å, half of the Ti2–Ti2 pairs at 2.93 Å, none of the V–V pairs at 3.49 Å and none of the Ti2–Ti2 pairs at 4.17 Å", "energy_meV_per_magnetic_atom": 11.2}, {"order": "spins opposed in all of the Ti2–V pairs at 2.79 Å, all of the Ti2–Ti2 pairs at 2.93 Å, none of the V–V pairs at 3.49 Å and none of the Ti2–Ti2 pairs at 4.17 Å", "energy_meV_per_magnetic_atom": 21}]}, "ground_state": {"method": "r²SCAN", "program": "dft", "energy_above_hull_meV_per_atom": 36}, "notes_on_the_results": {"notes": ["By their coarse meshes of k-points, the list's energies can be several meV off.", "The polarisation is averaged over about 0.1 eV, and is negative since it favours the minority spin.", "The crystal lies 36 meV per atom above another structure of this formula, one built by analogy with a form of Ti₃NbAl₂, in space group P-3m1.", "The opposed moments on Ti are too small to count in the order's name, and over 0.5 μB they would make it ferrimagnetic.", "This is the lowest state found from ten collinear starts. The list's distances and energies, per V, are from rougher runs with fewer k-points, on the structure relaxed from parallel spins. With the two compared states relaxed and with the full k-points, the best other state of short period (spins opposed in all of the Ti2–V pairs at 2.79 Å, all of Ti2–Ti2 at 2.93 Å, none of V–V at 3.49 Å and none of Ti2–Ti2 at 4.17 Å) lies 21 meV per V higher. An order that turns over less often, as with two layers up and two down, or unevenly, as with one spin in four, lies closer to parallel spins, at +11.0 meV per V with the full k-points, but isn't counted as the best other state. The list leaves out further states, from +51 up."]}}